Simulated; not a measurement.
{"formula": "Zr2Ru5AlSi2", "space_group": "P4/mbm", "property": "Mössbauer parameters", "of": {"nucleus": "99Ru"}, "method": {"name": "r²SCAN", "program": "dft", "known_error": "In our tests its isomer shifts missed 11 measured ones by 0.06 mm/s on average, of a range of 1.9."}, "notes": ["The parameters are for atoms at rest. Velocities are for the γ ray of 89.4 keV. The coupling is eQVzz, for the excited level's tabulated quadrupole moment Q of +231 mb (Stone, IAEA, INDC(NDS)-0833, 2021). A site's number counts its element's sites in the structure's order.", "The isomer shift is against Ru metal, from the density at the nucleus by a straight line that is fitted to the measured shifts of 11 sites. Four of those are complex ions, which we calculated in salts of our own choice. We haven't compared this nucleus's calculated couplings with measured ones.", "Where the asymmetry is near 1, the signs and Vzz's axis say little."], "structure": {"cell": {"a": 9.699, "c": 3.183}, "sites": [["Zr", "4g", 0.1739, 0.6739, 0], ["Ru", "2c", 0, 0.5, 0.5], ["Ru", "8j", 0.0666, 0.2072, 0.5], ["Al", "2a", 0, 0, 0], ["Si", "4g", 0.3721, 0.8721, 0]], "relaxed_in": "r²SCAN", "starting_structure": "a calculated one from the Alexandria database"}, "values": {"sites": {"Ru1": {"isomer_shift_mm_per_s": -0.21, "quadrupole_coupling_mm_per_s": 0.89, "Vzz_1e21_V_per_m2": 11.5, "asymmetry": 0.39, "Vzz_axis": "along c"}, "Ru2": {"isomer_shift_mm_per_s": -0.36, "quadrupole_coupling_mm_per_s": 0.42, "Vzz_1e21_V_per_m2": 5.44, "asymmetry": 0.93, "Vzz_axis": "along c"}}, "mean_isomer_shift_mm_per_s": -0.33}, "ground_state": {"method": "r²SCAN", "program": "dft", "energy_above_hull_meV_per_atom": 0, "magnetic_order": "none"}, "notes_on_the_results": {"notes": ["By Löwdin's projections, Ru1's d orbitals hold 7.52 electrons, and dxy + dx²−y² − (dxz + dyz)/2 − dz² is +0.12, with z along the axis of Vzz; Ru2's d orbitals hold 7.51 electrons, and dxy + dx²−y² − (dxz + dyz)/2 − dz² is +0.07, with z along the axis of Vzz. These counts move charge from anions to cations, so they compare only between sites with like neighbours, and to about 0.03 electron. A positive imbalance makes Vzz more positive, but uneven p orbitals, which aren't counted, often outweigh it."]}, "run_times": {"this_property": ["r²SCAN single point with electric field gradients, 2 runs (20 atoms): 13 s (288 k-points) and 22 s (640 k-points) on 16 vCPUs (AMD EPYC).", "r²SCAN single point (20 atoms, 288 k-points): 13 s on 16 vCPUs (Intel Xeon).", "Together these used 13 vCPU-minutes."]}}